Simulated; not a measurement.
{"formula": "V4ZnC2As", "space_group": "P-6m2", "property": "orbital make-up of the electronic states", "method": {"name": "r²SCAN, with Löwdin's projections of the states", "program": "our DFT code", "known_error": "In our tests on 61 crystals, our DFT code and VASP agreed within 0.05 eV on a centre and 1 point on a share nine times in ten, but another choice of orbitals often changes a share by 10 to 60% of itself, and typically moves a centre by 0.1 eV, or by 0.3 for an early metal's d and 0.7 for a metal's p."}, "notes": ["Our DFT code projects the states on free atoms' orbitals, made orthogonal by Löwdin's method, and our own script averages over energy, so counts and shares are approximate.", "A shell's centre is the mean energy of the middle 80% of its filled states, over all its element's atoms, and its marks are the means around their 10% and 90% points. Its count includes its share of the bonds, so a formally empty shell has one too.", "In our tests against measurement (in arXiv:1505.05245 and arXiv:2007.11150), r²SCAN put the d states of Zn and Cd 1.6 to 3.2 eV too high.", "Energies are from the Fermi level, and states are counted down to −17 eV. A shell may have gaps between its marks, so its centre is a mean and needn't be a level. Weight in a distant band can pull a mark far out, and the centre too.", "Densities of states are of both spins, and are converged to about 5%, except beside narrow peaks and in dips. Those at the Fermi level are averaged over about 0.1 eV, so beside a steep edge they take in its tail.", "The rest of the states lies in shells that aren't named, such as most elements' outer s, or in no orbital, as between the atoms. Most metals' empty p shells aren't projected on, so their neighbours' counts and shares take in part of that weight."], "values": {"filled_shells": {"V 3d": {"electrons_per_atom": 4.0, "centre_eV": -2.68, "lower_mark_eV": -6.8, "upper_mark_eV": -0.5}, "Zn 3d": {"electrons_per_atom": 10.0, "centre_eV": -6.98, "lower_mark_eV": -7.2, "upper_mark_eV": -6.7}, "C 2p": {"electrons_per_atom": 3.3, "centre_eV": -4.58, "lower_mark_eV": -6.2, "upper_mark_eV": -3.4}, "As 4s": {"electrons_per_atom": 1.6, "centre_eV": -12.21, "lower_mark_eV": -14.4, "upper_mark_eV": -8.1}, "As 4p": {"electrons_per_atom": 3.6, "centre_eV": -4.55, "lower_mark_eV": null, "upper_mark_eV": -1.5}}, "states_at_the_fermi_level_per_eV_per_atom": 0.5, "mean_states_per_eV_per_atom_in_ranges_from_the_fermi_level": {"−1.5 to 0 eV": 0.62, "−0.3 to 0 eV": 0.44, "0 to 0.3 eV": 0.57, "0 to 1.5 eV": 0.9}, "shares_at_the_fermi_level_percent": {"V 3d": 90, "As 4p": 2, "C 2p": 2, "the rest": 5}, "states_at_the_fermi_level_per_eV_per_atom_of_its_element": {"V 3d": 0.9, "Zn 3d": 0.018, "C 2p": 0.041, "As 4s": 0.011, "As 4p": 0.089}}, "structure": {"cell": {"a": 3.013, "c": 12.049}, "sites": [["V", "2g", 0, 0, 0.3509], ["V", "2h", "1/3", "2/3", 0.1752], ["Zn", "1a", 0, 0, 0], ["C", "2i", "2/3", "1/3", 0.2587], ["As", "1d", "1/3", "2/3", 0.5]], "relaxed_in": "r²SCAN", "starting_structure": "a calculated one from the Open Quantum Materials Database"}, "ground_state": {"method": "r²SCAN", "program": "our DFT code", "energy_above_hull_meV_per_atom": 54, "magnetic_order": "none"}, "notes_on_the_results": {"notes": ["Part of As 4p lies far down, among the s bands, which pull its lower mark down to −7.9 eV, so that isn't given as a value.", "Within 1.5 eV of the Fermi level the density of states, per eV and atom and averaged over about 0.1 eV, is highest (1.39) at +1.30 eV. Within 1.5 eV of the Fermi level it is lowest (0.31) at −0.30 eV."]}, "run_times": {"this_property": ["Our DFT code, r²SCAN single point with density of states (8 atoms, 588 k-points, 3,750-point k-mesh for the density of states): 56 s on 4 vCPUs (AMD EPYC)."]}}